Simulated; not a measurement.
{"material": "Si₀.₉₆₈₇₅Sn₀.₀₃₁₂₅/Si₀.₃₇₅Ge₀.₆₂₅ on Si(110)", "family": "junctions of silicon, germanium and tin", "design": {"substrate": "Si", "face": "110", "first": "Si0.96875Sn0.03125", "second": "Si0.375Ge0.625"}, "junction": "Si₀.₉₆₈₇₅Sn₀.₀₃₁₂₅/Si₀.₃₇₅Ge₀.₆₂₅ on Si(110)", "substrate": "Si", "face": "110", "method": "VASP. Each layer is strained to the substrate's lattice and relaxed in r²SCAN+rVV10. Its band edges are HSE06's, plus the shift that spin–orbit coupling gives the valence edge in r²SCAN. A superlattice of the two, relaxed in r²SCAN, lines them up. An alloy's conduction edge is the centre of its lowest unfolded valley. Its valence edge comes from the centre of its cell's three top levels, split again by the standard three-band formula, with its parents' calculated splitting under this strain and the cell's own strength of spin–orbit coupling.", "check_against_measurements": {"summary": "Against 19 measured junctions on (001), the barrier for holes missed by 0.10 eV on average, which passed narrowly. Most were measured by only one laboratory each, 17 have pure silicon as one side, and only three differ in tin, by up to 10%. The four barriers for electrons all join silicon to alloys with at most 35% germanium, so those in germanium-rich or tin alloys are unchecked, as are junctions of germanium with its tin alloys, the (110) face and the gaps.", "properties": {"barrier for holes": {"bar": "met", "least_change_taken_as_resolved": "0.2 eV"}, "barrier for electrons": {"bar": "missed, with only four measured junctions against the six needed, though those were 0.05 eV off on average", "least_change_taken_as_resolved": "0.2 eV"}}}, "limits": "The atoms are at rest and the interfaces abrupt. Each layer is taken as coherent and uniform, whether or not it could be grown so. This method's gaps are mostly too small, by up to about 0.3 eV in cubic III–V compounds, 0.5 in cubic II–VI ones and 0.9 in ZnO, so it can close a narrow gap that is really open. Against the centre of the top levels in cells of 256 atoms, in r²SCAN without spin–orbit coupling, an alloy's valence edge was mostly within 0.04 eV, but up to 0.12 too low in alloys of very unlike anions, whose highest, partly localised level lay up to 0.18 above it. The small cell also mixes the valleys, so the conduction edge can lie 0.3 eV above the cell's lowest level, and is then uncertain by about 0.1.", "definition": "A barrier is the step in energy that a carrier meets in passing from the first layer into the second, as the mean of the superlattice's two interfaces. For electrons it is the second layer's conduction edge less the first's, and for holes the first layer's valence edge less the second's.", "barriers_eV": {"HSE06": {"electrons": 0.154, "holes": -0.499}, "HSE06 with spin–orbit coupling": {"electrons": 0.154, "holes": -0.527}}, "alignment_as_calculated": "of type II, with electrons in the first layer and holes in the second, whose edges lie 0.42 eV apart, though its smaller barrier is near enough to zero for the method's error to change the type", "first_layer": {"material": "Si0.96875Sn0.03125", "cell": "one special quasirandom structure of 32 atoms", "unstrained_a_by_Vegards_law_A": 5.466, "mean_strain_in_plane_percent": -0.62, "strain_along_growth_axis_percent": 0.28, "mean_tensile_stress_in_plane_GPa": -1.3, "mean_bond_lengths_A": {"Si–Si": 2.35, "Si–Sn": 2.511}, "band_gap_eV": {"HSE06": 0.971, "HSE06 with spin–orbit coupling": 0.948}, "HSE06_valleys_above_conduction_edge_eV": {"Δ": [0.07, 0.07, 0.0], "X": [0.17, 0.17, 0.08], "L": [1.16, 1.16, 1.05, 1.05], "Γ": [2.1]}, "splitting_of_top_two_valence_bands_from_its_parents_under_this_strain_eV": 0.041, "small_cells_own_highest_level_above_the_valence_edge_eV": 0.004, "structure_before_relaxing": {"cell_A": [[7.682, 0.0, 0.0], [0.0, 10.864, 0.0], [0.0, 0.0, 7.759]], "symbols": ["Si", "Si", "Si", "Si", "Si", "Si", "Si", "Si", "Si", "Si", "Si", "Si", "Si", "Si", "Si", "Si", "Si", "Si", "Si", "Si", "Si", "Si", "Si", "Si", "Si", "Si", "Si", "Si", "Si", "Sn", "Si", "Si"], "positions_A": [[0.0, 0.0, 0.97], [0.0, 1.358, 2.91], [1.92, 2.716, 2.91], [1.92, 4.074, 0.97], [0.0, 0.0, 4.849], [0.0, 1.358, 6.789], [1.92, 2.716, 6.789], [1.92, 4.074, 4.849], [0.0, 5.432, 0.97], [0.0, 6.79, 2.91], [1.92, 8.148, 2.91], [1.92, 9.506, 0.97], [0.0, 5.432, 4.849], [0.0, 6.79, 6.789], [1.92, 8.148, 6.789], [1.92, 9.506, 4.849], [3.841, 0.0, 0.97], [3.841, 1.358, 2.91], [5.762, 2.716, 2.91], [5.762, 4.074, 0.97], [3.841, 0.0, 4.849], [3.841, 1.358, 6.789], [5.762, 2.716, 6.789], [5.762, 4.074, 4.849], [3.841, 5.432, 0.97], [3.841, 6.79, 2.91], [5.762, 8.148, 2.91], [5.762, 9.506, 0.97], [3.841, 5.432, 4.849], [3.841, 6.79, 6.789], [5.762, 8.148, 6.789], [5.762, 9.506, 4.849]]}, "structure_after_relaxing": {"cell_A": [[7.682, 0.0, 0.0], [0.0, 10.864, 0.0], [0.0, 0.0, 7.751]], "symbols": ["Si", "Si", "Si", "Si", "Si", "Si", "Si", "Si", "Si", "Si", "Si", "Si", "Si", "Si", "Si", "Si", "Si", "Si", "Si", "Si", "Si", "Si", "Si", "Si", "Si", "Si", "Si", "Si", "Si", "Sn", "Si", "Si"], "positions_A": [[0.0, 0.03, 0.988], [0.0, 1.353, 2.907], [1.901, 2.691, 2.907], [1.9, 4.043, 0.988], [0.0, 0.03, 4.826], [-0.0, 1.357, 6.783], [1.921, 2.718, 6.783], [1.9, 4.043, 4.826], [-0.0, 5.439, 0.971], [-0.0, 6.787, 2.907], [1.918, 8.148, 2.907], [1.902, 9.531, 0.988], [-0.0, 5.439, 4.843], [-0.0, 6.793, 6.783], [1.807, 8.251, 6.783], [1.902, 9.531, 4.826], [3.841, 0.004, 0.969], [3.841, 1.354, 2.907], [5.781, 2.691, 2.907], [5.782, 4.043, 0.988], [3.841, 0.004, 4.845], [3.841, 1.355, 6.783], [5.761, 2.718, 6.783], [5.782, 4.043, 4.826], [3.841, 5.335, 1.085], [3.841, 6.783, 2.907], [5.764, 8.148, 2.907], [5.78, 9.531, 0.988], [3.841, 5.335, 4.729], [3.841, 6.783, 6.783], [5.875, 8.251, 6.783], [5.78, 9.531, 4.826]]}}, "second_layer": {"material": "Si0.375Ge0.625", "cell": "one special quasirandom structure of 32 atoms", "unstrained_a_by_Vegards_law_A": 5.568, "mean_strain_in_plane_percent": -2.44, "strain_along_growth_axis_percent": 1.05, "mean_tensile_stress_in_plane_GPa": -4.8, "mean_bond_lengths_A": {"Ge–Ge": 2.409, "Si–Ge": 2.371, "Si–Si": 2.337}, "band_gap_eV": {"HSE06": 0.626, "HSE06 with spin–orbit coupling": 0.575}, "HSE06_valleys_above_conduction_edge_eV": {"Δ": [0.3, 0.29, 0.0], "X": [0.41, 0.4, 0.01], "L": [0.9, 0.89, 0.45, 0.46], "Γ": [1.55]}, "splitting_of_top_two_valence_bands_from_its_parents_under_this_strain_eV": 0.117, "small_cells_own_highest_level_above_the_valence_edge_eV": -0.002, "structure_before_relaxing": {"cell_A": [[7.682, 0.0, 0.0], [0.0, 10.864, 0.0], [0.0, 0.0, 7.992]], "symbols": ["Si", "Ge", "Ge", "Ge", "Si", "Si", "Si", "Ge", "Ge", "Ge", "Si", "Ge", "Ge", "Ge", "Ge", "Si", "Si", "Ge", "Si", "Ge", "Si", "Ge", "Ge", "Si", "Ge", "Ge", "Ge", "Ge", "Ge", "Si", "Ge", "Si"], "positions_A": [[0.0, 0.0, 0.999], [0.0, 1.358, 2.997], [1.92, 2.716, 2.997], [1.92, 4.074, 0.999], [0.0, 0.0, 4.995], [0.0, 1.358, 6.993], [1.92, 2.716, 6.993], [1.92, 4.074, 4.995], [0.0, 5.432, 0.999], [0.0, 6.79, 2.997], [1.92, 8.148, 2.997], [1.92, 9.506, 0.999], [0.0, 5.432, 4.995], [0.0, 6.79, 6.993], [1.92, 8.148, 6.993], [1.92, 9.506, 4.995], [3.841, 0.0, 0.999], [3.841, 1.358, 2.997], [5.762, 2.716, 2.997], [5.762, 4.074, 0.999], [3.841, 0.0, 4.995], [3.841, 1.358, 6.993], [5.762, 2.716, 6.993], [5.762, 4.074, 4.995], [3.841, 5.432, 0.999], [3.841, 6.79, 2.997], [5.762, 8.148, 2.997], [5.762, 9.506, 0.999], [3.841, 5.432, 4.995], [3.841, 6.79, 6.993], [5.762, 8.148, 6.993], [5.762, 9.506, 4.995]]}, "structure_after_relaxing": {"cell_A": [[7.682, 0.0, 0.0], [0.0, 10.864, 0.0], [0.0, 0.0, 7.957]], "symbols": ["Si", "Ge", "Ge", "Ge", "Si", "Si", "Si", "Ge", "Ge", "Ge", "Si", "Ge", "Ge", "Ge", "Ge", "Si", "Si", "Ge", "Si", "Ge", "Si", "Ge", "Ge", "Si", "Ge", "Ge", "Ge", "Ge", "Ge", "Si", "Ge", "Si"], "positions_A": [[0.002, 0.038, 0.971], [-0.029, 1.318, 2.993], [1.925, 2.708, 2.986], [1.921, 4.029, 0.959], [0.005, -0.005, 4.997], [0.022, 1.313, 6.953], [1.897, 2.677, 6.959], [1.922, 4.025, 5.008], [0.002, 5.452, 1.0], [0.026, 6.81, 2.997], [1.918, 8.205, 3.013], [1.92, 9.518, 1.017], [-0.022, 5.416, 4.969], [-0.007, 6.787, 6.951], [1.946, 8.179, 6.932], [1.92, 9.52, 4.952], [3.841, 0.022, 0.998], [3.871, 1.315, 2.994], [5.757, 2.725, 3.012], [5.759, 4.033, 1.018], [3.837, -0.021, 4.97], [3.817, 1.309, 6.953], [5.786, 2.702, 6.933], [5.758, 4.034, 4.952], [3.838, 5.47, 0.968], [3.815, 6.809, 2.995], [5.765, 8.213, 3.01], [5.763, 9.54, 0.983], [3.863, 5.435, 4.999], [3.848, 6.79, 6.95], [5.735, 8.186, 6.934], [5.763, 9.542, 4.984]]}}, "superlattice_before_relaxing": {"cell_A": [[7.682, 0.0, 0.0], [0.0, 10.864, 0.0], [0.0, 0.0, 31.416]], "symbols": ["Si", "Si", "Si", "Si", "Si", "Si", "Si", "Si", "Si", "Si", "Si", "Si", "Si", "Si", "Si", "Si", "Si", "Si", "Si", "Si", "Si", "Si", "Si", "Si", "Si", "Si", "Si", "Si", "Si", "Sn", "Si", "Si", "Si", "Si", "Si", "Si", "Si", "Si", "Si", "Si", "Si", "Si", "Si", "Si", "Si", "Si", "Si", "Si", "Si", "Si", "Si", "Si", "Si", "Si", "Si", "Si", "Si", "Si", "Si", "Si", "Si", "Sn", "Si", "Si", "Si", "Ge", "Ge", "Ge", "Si", "Si", "Si", "Ge", "Ge", "Ge", "Si", "Ge", "Ge", "Ge", "Ge", "Si", "Si", "Ge", "Si", "Ge", "Si", "Ge", "Ge", "Si", "Ge", "Ge", "Ge", "Ge", "Ge", "Si", "Ge", "Si", "Si", "Ge", "Ge", "Ge", "Si", "Si", "Si", "Ge", "Ge", "Ge", "Si", "Ge", "Ge", "Ge", "Ge", "Si", "Si", "Ge", "Si", "Ge", "Si", "Ge", "Ge", "Si", "Ge", "Ge", "Ge", "Ge", "Ge", "Si", "Ge", "Si"], "positions_A": [[0.0, 0.03, 0.988], [0.0, 1.353, 2.907], [1.901, 2.691, 2.907], [1.9, 4.043, 0.988], [0.0, 0.03, 4.826], [0.0, 1.357, 6.783], [1.921, 2.718, 6.783], [1.9, 4.043, 4.826], [0.0, 5.439, 0.971], [0.0, 6.787, 2.907], [1.918, 8.148, 2.907], [1.902, 9.531, 0.988], [0.0, 5.439, 4.843], [0.0, 6.793, 6.783], [1.807, 8.251, 6.783], [1.902, 9.531, 4.826], [3.841, 0.004, 0.969], [3.841, 1.354, 2.907], [5.781, 2.691, 2.907], [5.782, 4.043, 0.988], [3.841, 0.004, 4.845], [3.841, 1.355, 6.783], [5.761, 2.718, 6.783], [5.782, 4.043, 4.826], [3.841, 5.335, 1.085], [3.841, 6.783, 2.907], [5.764, 8.148, 2.907], [5.78, 9.531, 0.988], [3.841, 5.335, 4.729], [3.841, 6.783, 6.783], [5.875, 8.251, 6.783], [5.78, 9.531, 4.826], [0.0, 0.03, 8.739], [0.0, 1.353, 10.658], [1.901, 2.691, 10.658], [1.9, 4.043, 8.739], [0.0, 0.03, 12.578], [0.0, 1.357, 14.534], [1.921, 2.718, 14.534], [1.9, 4.043, 12.577], [0.0, 5.439, 8.723], [0.0, 6.787, 10.658], [1.918, 8.148, 10.658], [1.902, 9.531, 8.74], [0.0, 5.439, 12.594], [0.0, 6.793, 14.534], [1.807, 8.251, 14.534], [1.902, 9.531, 12.577], [3.841, 0.004, 8.72], [3.841, 1.354, 10.658], [5.781, 2.691, 10.658], [5.782, 4.043, 8.739], [3.841, 0.004, 12.596], [3.841, 1.355, 14.534], [5.761, 2.718, 14.534], [5.782, 4.043, 12.577], [3.841, 5.335, 8.837], [3.841, 6.783, 10.658], [5.764, 8.148, 10.658], [5.78, 9.531, 8.74], [3.841, 5.335, 12.48], [3.841, 6.783, 14.534], [5.875, 8.251, 14.534], [5.78, 9.531, 12.577], [0.002, 0.038, 16.474], [7.653, 1.318, 18.496], [1.925, 2.708, 18.489], [1.921, 4.029, 16.462], [0.005, 10.859, 20.5], [0.022, 1.313, 22.456], [1.897, 2.677, 22.462], [1.922, 4.025, 20.511], [0.002, 5.452, 16.502], [0.026, 6.81, 18.5], [1.918, 8.205, 18.516], [1.92, 9.518, 16.52], [7.66, 5.416, 20.472], [7.675, 6.787, 22.454], [1.946, 8.179, 22.435], [1.92, 9.52, 20.455], [3.841, 0.022, 16.501], [3.871, 1.315, 18.497], [5.757, 2.725, 18.515], [5.759, 4.033, 16.521], [3.837, 10.843, 20.473], [3.817, 1.309, 22.456], [5.786, 2.702, 22.436], [5.758, 4.034, 20.455], [3.838, 5.47, 16.471], [3.815, 6.809, 18.498], [5.765, 8.213, 18.513], [5.763, 9.54, 16.486], [3.863, 5.435, 20.502], [3.848, 6.79, 22.453], [5.735, 8.186, 22.437], [5.763, 9.542, 20.487], [0.002, 0.038, 24.43], [7.653, 1.318, 26.453], [1.925, 2.708, 26.445], [1.921, 4.029, 24.418], [0.005, 10.859, 28.456], [0.022, 1.313, 30.412], [1.897, 2.677, 30.418], [1.922, 4.025, 28.467], [0.002, 5.452, 24.459], [0.026, 6.81, 26.456], [1.918, 8.205, 26.472], [1.92, 9.518, 24.477], [7.66, 5.416, 28.428], [7.675, 6.787, 30.411], [1.946, 8.179, 30.391], [1.92, 9.52, 28.411], [3.841, 0.022, 24.458], [3.871, 1.315, 26.453], [5.757, 2.725, 26.471], [5.759, 4.033, 24.477], [3.837, 10.843, 28.429], [3.817, 1.309, 30.413], [5.786, 2.702, 30.393], [5.758, 4.034, 28.411], [3.838, 5.47, 24.427], [3.815, 6.809, 26.455], [5.765, 8.213, 26.47], [5.763, 9.54, 24.443], [3.863, 5.435, 28.459], [3.848, 6.79, 30.41], [5.735, 8.186, 30.393], [5.763, 9.542, 28.443]]}, "superlattice_after_relaxing": {"cell_A": [[7.682, 0.0, 0.0], [0.0, 10.864, 0.0], [0.0, 0.0, 31.416]], "symbols": ["Si", "Si", "Si", "Si", "Si", "Si", "Si", "Si", "Si", "Si", "Si", "Si", "Si", "Si", "Si", "Si", "Si", "Si", "Si", "Si", "Si", "Si", "Si", "Si", "Si", "Si", "Si", "Si", "Si", "Sn", "Si", "Si", "Si", "Si", "Si", "Si", "Si", "Si", "Si", "Si", "Si", "Si", "Si", "Si", "Si", "Si", "Si", "Si", "Si", "Si", "Si", "Si", "Si", "Si", "Si", "Si", "Si", "Si", "Si", "Si", "Si", "Sn", "Si", "Si", "Si", "Ge", "Ge", "Ge", "Si", "Si", "Si", "Ge", "Ge", "Ge", "Si", "Ge", "Ge", "Ge", "Ge", "Si", "Si", "Ge", "Si", "Ge", "Si", "Ge", "Ge", "Si", "Ge", "Ge", "Ge", "Ge", "Ge", "Si", "Ge", "Si", "Si", "Ge", "Ge", "Ge", "Si", "Si", "Si", "Ge", "Ge", "Ge", "Si", "Ge", "Ge", "Ge", "Ge", "Si", "Si", "Ge", "Si", "Ge", "Si", "Ge", "Ge", "Si", "Ge", "Ge", "Ge", "Ge", "Ge", "Si", "Ge", "Si"], "positions_A": [[0.003, -0.02, 0.955], [0.001, 1.361, 2.849], [1.912, 2.703, 2.887], [1.923, 4.063, 0.97], [-0.001, 0.051, 4.79], [-0.0, 1.36, 6.76], [1.922, 2.718, 6.766], [1.897, 4.04, 4.811], [0.003, 5.409, 1.015], [0.002, 6.783, 2.921], [1.918, 8.141, 2.914], [1.925, 9.503, 0.997], [-0.0, 5.435, 4.844], [-0.0, 6.796, 6.773], [1.804, 8.256, 6.766], [1.897, 9.542, 4.815], [3.839, -0.015, 1.02], [3.839, 1.361, 2.92], [5.77, 2.701, 2.88], [5.757, 4.083, 0.979], [3.842, 0.005, 4.845], [3.841, 1.355, 6.776], [5.759, 2.718, 6.769], [5.785, 4.037, 4.81], [3.837, 5.431, 0.932], [3.839, 6.782, 2.849], [5.764, 8.138, 2.917], [5.758, 9.514, 1.013], [3.841, 5.324, 4.671], [3.841, 6.786, 6.729], [5.878, 8.256, 6.765], [5.785, 9.539, 4.815], [-0.0, 0.031, 8.719], [0.0, 1.36, 10.638], [1.903, 2.696, 10.629], [1.902, 4.049, 8.714], [0.0, 0.032, 12.557], [0.002, 1.36, 14.516], [1.922, 2.702, 14.476], [1.901, 4.048, 12.544], [0.0, 5.439, 8.704], [-0.0, 6.788, 10.632], [1.918, 8.147, 10.641], [1.903, 9.531, 8.725], [0.001, 5.436, 12.559], [0.0, 6.815, 14.468], [1.805, 8.257, 14.506], [1.902, 9.536, 12.553], [3.841, 0.005, 8.709], [3.841, 1.359, 10.64], [5.78, 2.697, 10.64], [5.78, 4.048, 8.72], [3.841, 0.002, 12.569], [3.839, 1.355, 14.5], [5.76, 2.702, 14.503], [5.781, 4.047, 12.562], [3.841, 5.346, 8.799], [3.841, 6.783, 10.635], [5.764, 8.147, 10.63], [5.779, 9.532, 8.72], [3.841, 5.337, 12.466], [3.841, 6.801, 14.517], [5.877, 8.251, 14.476], [5.78, 9.538, 12.536], [-0.003, 0.09, 16.507], [7.647, 1.304, 18.556], [1.911, 2.692, 18.506], [1.896, 4.01, 16.477], [0.006, 10.838, 20.538], [0.023, 1.309, 22.478], [1.895, 2.678, 22.476], [1.925, 4.027, 20.521], [-0.002, 5.484, 16.451], [0.024, 6.813, 18.48], [1.916, 8.214, 18.51], [1.897, 9.548, 16.512], [7.66, 5.42, 20.465], [7.675, 6.784, 22.461], [1.949, 8.176, 22.452], [1.924, 9.51, 20.465], [3.843, 0.042, 16.45], [3.874, 1.308, 18.479], [5.77, 2.716, 18.538], [5.789, 3.992, 16.526], [3.836, 10.844, 20.47], [3.816, 1.308, 22.46], [5.789, 2.702, 22.448], [5.756, 4.038, 20.468], [3.844, 5.377, 16.633], [3.816, 6.816, 18.563], [5.764, 8.226, 18.502], [5.785, 9.558, 16.458], [3.863, 5.444, 20.558], [3.848, 6.787, 22.503], [5.732, 8.183, 22.454], [5.758, 9.535, 20.496], [0.002, 0.037, 24.451], [7.651, 1.309, 26.474], [1.923, 2.702, 26.475], [1.92, 4.022, 24.443], [0.005, 10.858, 28.478], [0.021, 1.311, 30.43], [1.895, 2.692, 30.476], [1.92, 4.018, 28.5], [0.002, 5.452, 24.478], [0.028, 6.81, 26.483], [1.918, 8.208, 26.494], [1.92, 9.519, 24.494], [7.658, 5.419, 28.463], [7.675, 6.766, 30.474], [1.949, 8.173, 30.425], [1.92, 9.514, 28.44], [3.841, 0.023, 24.469], [3.872, 1.307, 26.474], [5.759, 2.719, 26.49], [5.76, 4.027, 24.497], [3.837, 10.844, 28.46], [3.819, 1.311, 30.447], [5.789, 2.72, 30.425], [5.76, 4.028, 28.427], [3.838, 5.463, 24.465], [3.814, 6.81, 26.482], [5.764, 8.215, 26.501], [5.764, 9.539, 24.464], [3.864, 5.43, 28.474], [3.848, 6.766, 30.433], [5.732, 8.185, 30.452], [5.763, 9.536, 28.486]]}, "run_times": ["r²SCAN+rVV10 relaxation of a strained layer in VASP, 2 runs (32 atoms): 726 to 2,989 s each on 16 vCPUs (AMD EPYC, Intel Xeon).", "r²SCAN and HSE06 levels of a strained layer in VASP, 2 runs (32 atoms): 373 to 1,769 s each on 16 vCPUs (AMD EPYC).", "r²SCAN levels of a strained layer, without and with spin–orbit coupling, in VASP, 2 runs (32 atoms): 279 to 502 s each on 16 vCPUs (AMD EPYC).", "r²SCAN relaxation of the superlattice in VASP (128 atoms): 1,272 s on 60 vCPUs (AMD EPYC)."]}